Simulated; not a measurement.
{"formula": "MnCo3", "space_group": "P-6m2", "property": "magnetic moments under pressure", "method": {"name": "r²SCAN, from cells of slightly less and more volume with the shape and atoms relaxed, at 0 K", "program": "dft", "known_error": "In our tests of r²SCAN on three strongly magnetic metals, the net moment's fall with pressure was within 12% of the measured one in two of them, but three times too small in YFe₂, and in 29 crystals whose d ln m/d ln V was 1 or more, another meta-GGA found no magnetic order in half, and typically differed by a factor of two in the rest."}, "notes": ["The remaining notes are on the crystal's structure and ground state.", "r²SCAN puts the magnetic metals Cr, Fe and Co too low in energy beside many of their compounds, so one that has been made can seem unstable, most of all where that element is among its competing phases.", "r²SCAN can give a metal moments that are too large, or that the real one lacks, and can choose the wrong order."], "caution": "Some of these results are doubtful; see the notes after them.", "values": {"log_moment_slope_with_log_volume": 0.63, "hydrostatic_bulk_modulus_GPa": 167}, "structure": {"cell": {"a": 2.564, "c": 8.103}, "sites": [["Mn", "1a", 0, 0, 0], ["Co", "1b", 0, 0, 0.5], ["Co", "2h", "1/3", "2/3", 0.2607]], "relaxed_in": "r²SCAN", "starting_structure": "a calculated one from the Alexandria database"}, "ground_state": {"method": "r²SCAN", "program": "dft", "energy_above_hull_meV_per_atom": 247, "magnetic_order": "ferromagnetic"}, "notes_on_the_results": {"notes": ["With 2% less and more volume (steps of 0.02 in ln V), and the shape and atoms relaxed, in the same magnetic order, the pressure changes by +3.47 and −3.21 GPa, which is a bulk modulus of 167 GPa. Each 1% of volume changes a by 0.35% and c by 0.30%.", "The integral of the spin density's size, which is 2.47 μB per atom, changes by −1.31% when squeezed and by +1.21% when stretched, so d ln m/d ln V is 0.63. The net moment changes by −0.110 and +0.099 μB per formula unit.", "A small strain leads to a lower energy, so the structure may be unstable, and these results are for it with its symmetry kept.", "The remaining notes are on the crystal's structure and ground state.", "Another structure of this formula, one from the Materials Project in space group Pm-3m, lies 105 meV per atom below the crystal."]}, "run_times": {"this_property": ["r²SCAN relaxation in a fixed cell, 7 runs (4 atoms, 5,408 k-points, spin-polarised): from 12 s (1 step) to 37 s (3 steps) on 16 vCPUs, summing to 2.3 min."]}}